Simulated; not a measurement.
{"formula": "C14H13N3O4S", "space_group": "P-1", "property": "Bader charges", "method": {"name": "r²SCAN+rVV10, with Bader's analysis of the density", "program": "our DFT code", "known_error": "In our tests on over 100 crystals, our DFT code's and VASP's mean charges of an element differed by 0.01 e in the median, and by about 0.3 e at most, in perchlorates, where our DFT code's match a calculation with all the electrons."}, "notes": ["Sites are numbered by element in the order of the structure's list, and are given only where an element's atoms differ by 0.05 e or more.", "A Bader charge is not an oxidation state: in a salt it's usually smaller, and in an alloy it also counts how the atoms share the space.", "Our own script averages the atoms' charges, and gives any maximum of the density on a bond between two like atoms of a non-metal or metalloid to those atoms."], "caution": "The crystal's structure or ground state is in some doubt; see the notes after the results.", "structure": {"cell": {"a": 5.517, "b": 10.315, "c": 11.818, "alpha": 94.71, "beta": 93.8, "gamma": 98.72}, "sites": [["C", "2i", 0.0021, 0.3185, 0.0457], ["C", "2i", 0.0623, 0.8565, 0.8335], ["C", "2i", 0.1287, 0.7418, 0.8715], ["C", "2i", 0.1317, 0.0887, 0.1226], ["C", "2i", 0.2009, 0.2679, 0.0017], ["C", "2i", 0.247, 0.4245, 0.5707], ["C", "2i", 0.2619, 0.1517, 0.0409], ["C", "2i", 0.2638, 0.1919, 0.5089], ["C", "2i", 0.3413, 0.3356, 0.9136], ["C", "2i", 0.3395, 0.545, 0.6294], ["C", "2i", 0.3225, 0.5466, 0.2889], ["C", "2i", 0.3684, 0.3147, 0.5759], ["C", "2i", 0.4171, 0.6675, 0.3493], ["C", "2i", 0.4407, 0.4392, 0.3014], ["H", "2i", 0.052, 0.5935, 0.9858], ["H", "2i", 0.0885, -0.0036, 0.3792], ["H", "2i", 0.0771, 0.4113, 0.5168], ["H", "2i", 0.1799, -0.0016, 0.1522], ["H", "2i", 0.1554, 0.5388, 0.2338], ["H", "2i", 0.2812, 0.7014, 0.837], ["H", "2i", 0.2442, 0.6287, 0.6211], ["H", "2i", 0.248, 0.3042, 0.8292], ["H", "2i", 0.3432, 0.1037, 0.5207], ["H", "2i", 0.3541, 0.4425, 0.9276], ["H", "2i", 0.4136, 0.1105, 0.0061], ["H", "2i", 0.3638, 0.3437, 0.258], ["H", "2i", 0.5261, 0.3104, 0.912], ["O", "2i", 0.1674, 0.7706, 0.2349], ["O", "2i", 0.2923, 0.0713, 0.7608], ["O", "2i", 0.2927, 0.8668, 0.4025], ["O", "2i", 0.4029, 0.8542, 0.6922], ["N", "2i", 0.0165, 0.929, 0.6175], ["N", "2i", 0.0781, 0.1906, 0.4368], ["N", "2i", 0.284, 0.7754, 0.3274], ["S", "2i", 0.2226, 0.9328, 0.7269]], "relaxed_in": "r²SCAN+rVV10", "starting_structure": "a measured one from the Crystallography Open Database"}, "values": {"mean_charges_e": {"C": 0.04, "H": 0.11, "O": -0.94, "N": -0.46, "S": 3.16}, "charges_of_unlike_sites_e": {"C1": -0.03, "C2": -0.22, "C3": -0.02, "C4": -0.01, "C5": 0.0, "C6": -0.02, "C7": -0.01, "C8": 0.68, "C9": -0.02, "C10": -0.03, "C11": 0.0, "C12": 0.03, "C13": 0.24, "C14": -0.01, "H1": 0.03, "H2": 0.5, "H3": 0.08, "H4": 0.1, "H5": 0.09, "H6": 0.09, "H7": 0.1, "H8": 0.08, "H9": 0.12, "H10": 0.01, "H11": 0.06, "H12": 0.09, "H13": 0.04, "O1": -0.48, "O2": -1.38, "O3": -0.52, "O4": -1.38, "N1": -0.97, "N2": -0.76, "N3": 0.36}, "mean_basin_volumes_Å3": {"C": 10.5, "H": 6.0, "O": 16.3, "N": 10.8, "S": 5.7}}, "ground_state": {"method": "r²SCAN+rVV10", "program": "our DFT code", "energy_above_hull_meV_per_atom": 359, "magnetic_order": "none"}, "notes_on_the_results": {"notes": ["The remaining notes are on the crystal's structure and ground state.", "Its volume ends 8% smaller than in the measured structure from which it began. The calculation leaves out thermal and zero-point expansion.", "In our tests on crystals of molecules, so narrow a gap in r²SCAN+rVV10 was typically 25 to 40% narrower than HSE06's, which may itself be too narrow."]}, "run_times": {"this_property": ["Our DFT code, r²SCAN+rVV10 single point with Bader charges (70 atoms, 72 k-points): 47 s on 16 vCPUs (Intel Xeon)."]}}